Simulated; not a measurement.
{"material": "amorphous SiO₂/largely crystalline HfO₂ with an oxide layer of 50% Pr and 50% Zr", "family": "dipole layers between amorphous silica and largely crystalline hafnia", "design": {"dopant": "Zr", "codopant": "Pr", "share": 50}, "added_cations_1e14_per_cm2": {"Pr": 3.63, "Zr": 3.63}, "method": "Learned potentials made this structure. NEP89 quenched the two films, and PET-MAD relaxed them, and then, with every mass set to 25 u, melted the middle of the stack at 5000 K, held it at 3200 K for 4.5 ps, cooled it to 1400 K in 9 ps and then to 100 K, and relaxed it. r²SCAN in our DFT code at 500 eV (PAW, Γ point, dipole correction) then relaxed it for up to 12 steps, towards 0.12 eV/Å. Atoms tagged 0 stayed where the potentials put them, and those tagged 2 moved as one body. The undoped stacks' and crystalline oxides' values were calculated beforehand in our DFT code, with the same PAW files. A threshold shift is the vacuum step of a blank, which is the same stack with a layer of HfO₂, less this stack's. The learned potential is poor for open 4f shells, so it melted La in place of Pr, and only the DFT relaxation tells the two apart. There Pr is trivalent, with its 4f electrons held in the core, so their levels are left out of the gap.", "check_against_measurements": "This method missed its check: for six elements, differences between mean shifts were 0.32 V off, where 0.25 was allowed and predicting no change gives 0.44. That supports a large change's direction, and not its size. The other quantities are unchecked. No measured shift was compared for Pr. No measured shift was compared for Zr.", "limits": "There is no silicon channel, gate metal or fixed charge, and the layer was put at the interface by hand. The potentials have no explicit long-range electrostatics. PET-MAD's energies favour large dipoles more than r²SCAN's do, so it probably exaggerates differences between layers. The slab's free faces can set its gap. The melt's height is fixed by an assumed volume for each oxide, which the added thickness mostly repeats.", "note": "This is one small glass. Its step scatters from glass to glass by 0.6 to 1.2 V, depending on the layer, so only the mean of many is a prediction. A state's shares are as our DFT code divides it among the atoms, and another division would give other shares.", "caution": "Some of these results are doubtful; see the notes after them.", "zero_of_the_shifts": "The blank only adds HfO₂ to HfO₂, which should shift nothing, yet its vacuum step lies 0.26 ± 0.05 V from that of the stack with no layer, for an unknown cause. So the zero of these shifts is unsure by about that much, and those from the blank were mostly more negative than the measured ones.", "threshold_shift_of_all_cells_V": {"mean": -0.477, "standard_error": 0.066, "cells": 127, "mean_from_the_stack_with_no_layer": -0.214}, "r2SCAN": {"vacuum_step_hafnia_less_silica_eV": -1.014, "slab_gap_eV": 4.418, "highest_filled_state_shares": {"O": 0.94, "Si": 0.02, "Hf": 0.01, "Pr": 0.01, "Zr": 0.01}, "lowest_empty_state_shares": {"O": 0.45, "Si": 0.0, "Hf": 0.39, "Pr": 0.11, "Zr": 0.05}, "threshold_shift_V": -0.579, "largest_force_left_eV_per_angstrom": 0.331, "dopants": {"Pr": {"effective_coordination_number": 5.54, "oxygen_bond_angstrom": 2.409, "share_of_its_oxygens_on_Si": 0.5, "share_of_its_oxygens_on_Hf": 0.55}, "Zr": {"effective_coordination_number": 5.14, "oxygen_bond_angstrom": 2.066, "share_of_its_oxygens_on_Si": 0.32, "share_of_its_oxygens_on_Hf": 0.63}}, "Si_O_Si_bridges": 42, "oxygens_on_one_Si": 12, "O_O_bonds": 0}, "structure_from_the_learned_potentials": {"cell_angstrom": [10.5, 10.5, 29.0], "elements": "O O O Si O O Si O O Si Si Si O O Si Si O Si O Si O Si Si Si O O Si O Si O O O Si Si O O Si O O Si O O Si O O O O O O O O O O Si O Si Si O O Si O O O O O O O O Si O O O O O O O Hf Hf Hf Hf Hf Hf O Hf O Hf O O O O Hf O Hf O O O Hf O O Hf O O O O O O Hf Hf O O O O Hf Hf O O O O O O O O O O Hf O O O O O Hf Hf Hf Hf O Hf O Hf O O O O O Hf O Pr Pr O O O Pr O Zr Pr O O O O O O Zr Zr O O O Zr", "tags": "1001000010000011101111011111001000101000010000101111001100011000011101012112222121111112122211222211221111112121212121112122212122112222121212211111111111111111111111", "positions_angstrom": [[5.242, 3.596, 13.846], [1.394, 6.51, 7.331], [8.62, 4.161, 5.074], [0.715, 7.013, 11.027], [8.257, 10.079, 8.614], [5.277, 7.773, 5.546], [3.845, 8.242, 6.114], [9.301, 0.424, 6.512], [5.151, 8.49, 9.878], [4.896, 7.31, 8.824], [1.675, 0.043, 8.7], [8.517, 4.153, 8.202], [9.757, 8.275, 7.245], [2.667, 0.768, 7.662], [8.31, 0.094, 10.167], [7.67, 2.967, 10.45], [7.089, 3.226, 11.914], [6.628, 7.547, 6.4], [4.493, 6.02, 9.679], [3.444, 0.938, 10.904], [4.107, 1.952, 9.855], [5.657, 9.361, 11.106], [4.367, 3.67, 6.117], [5.061, 7.663, 13.319], [9.348, 9.735, 11.048], [10.354, 5.89, 11.808], [10.497, 4.994, 13.15], [0.704, 0.279, 12.796], [2.022, 5.938, 5.949], [6.277, 7.185, 7.966], [6.818, 10.361, 10.71], [3.202, 4.806, 5.982], [3.911, 0.792, 6.652], [8.727, 9.536, 7.163], [6.51, 2.569, 9.406], [3.847, 7.892, 7.718], [10.202, 9.542, 12.414], [3.892, 2.138, 5.694], [4.679, 3.568, 7.706], [0.535, 7.675, 8.052], [0.061, 2.708, 6.243], [10.419, 3.427, 12.831], [7.195, 4.681, 5.744], [7.486, 8.92, 6.332], [1.434, 8.998, 8.296], [0.747, 5.16, 5.232], [7.152, 5.409, 13.397], [3.81, 9.864, 5.871], [0.07, 7.19, 9.543], [8.619, 1.64, 10.603], [5.679, 7.257, 14.757], [7.585, 3.004, 14.536], [7.202, 4.192, 7.282], [10.064, 4.243, 5.894], [6.106, 8.473, 12.376], [3.64, 5.857, 11.078], [5.148, 2.332, 8.634], [7.341, 6.294, 5.683], [0.371, 0.977, 8.498], [6.773, 3.847, 13.371], [2.213, 0.146, 10.199], [2.702, 7.331, 5.359], [9.688, 4.899, 7.345], [8.979, 2.593, 8.318], [5.714, 4.137, 5.266], [3.366, 4.338, 11.368], [4.388, 6.516, 12.392], [8.275, 4.37, 9.799], [9.943, 1.676, 7.367], [2.276, 6.699, 10.827], [5.21, 1.019, 7.648], [3.892, 8.718, 13.828], [9.878, 0.875, 23.926], [9.867, 1.893, 19.869], [8.157, 4.45, 18.44], [1.128, 3.268, 21.91], [2.881, 4.685, 22.392], [1.128, 2.022, 23.498], [8.134, 7.267, 23.501], [10.127, 9.02, 15.806], [6.38, 4.686, 22.391], [8.144, 2.999, 19.801], [0.301, 9.098, 17.85], [8.08, 8.36, 19.797], [2.93, 1.455, 12.338], [2.057, 2.126, 16.568], [8.094, 6.924, 18.36], [8.14, 8.516, 21.919], [9.626, 5.409, 14.482], [1.13, 5.796, 22.111], [9.881, 9.931, 22.404], [1.132, 8.517, 21.918], [1.221, 2.845, 19.778], [9.861, 9.794, 20.202], [9.884, 8.564, 23.881], [2.88, 8.565, 23.874], [8.13, 2.02, 23.496], [2.878, 3.318, 23.866], [6.331, 7.216, 20.062], [6.443, 5.706, 18.672], [9.879, 3.316, 23.872], [4.629, 0.547, 22.107], [2.837, 9.209, 20.12], [8.017, 9.702, 18.282], [6.328, 9.74, 20.265], [10.283, 6.107, 16.869], [4.712, 8.484, 19.74], [2.932, 5.451, 18.418], [4.632, 5.8, 22.103], [1.475, 6.665, 19.066], [6.377, 3.317, 23.862], [2.893, 4.461, 20.221], [2.878, 9.934, 22.4], [6.382, 0.474, 18.582], [2.885, 6.123, 23.919], [6.387, 4.42, 20.275], [8.132, 0.543, 22.112], [10.023, 4.374, 20.241], [2.958, 1.912, 19.978], [4.964, 1.778, 17.903], [2.879, 0.877, 23.922], [1.496, 5.303, 13.835], [1.127, 0.545, 22.113], [4.627, 3.273, 21.908], [6.379, 9.934, 22.4], [6.376, 1.861, 20.094], [6.381, 6.123, 23.919], [0.637, 2.966, 15.517], [8.135, 3.268, 21.91], [8.132, 5.796, 22.107], [9.717, 0.462, 18.343], [4.631, 2.93, 19.795], [4.628, 2.023, 23.492], [4.633, 7.269, 23.498], [9.88, 6.121, 23.924], [9.881, 4.683, 22.396], [1.446, 3.996, 17.954], [1.131, 7.268, 23.502], [4.372, 6.936, 18.428], [6.382, 8.565, 23.872], [6.555, 5.433, 16.567], [4.631, 8.522, 21.915], [6.377, 0.876, 23.92], [0.958, 8.483, 19.733], [9.37, 9.491, 13.786], [3.818, 8.124, 16.251], [9.528, 1.776, 14.141], [4.749, 4.368, 18.291], [9.78, 0.428, 16.193], [4.397, 10.27, 11.534], [5.613, 3.286, 16.235], [9.793, 7.272, 20.165], [7.681, 6.276, 15.15], [2.995, 3.485, 13.372], [3.262, 3.569, 15.947], [7.995, 1.711, 18.094], [8.501, 7.927, 15.693], [2.821, 0.898, 15.159], [1.516, 8.971, 15.044], [5.006, 9.476, 17.987], [2.463, 10.181, 13.664], [1.01, 5.05, 15.839], [2.607, 6.192, 16.476], [1.119, 1.369, 18.168], [0.707, 8.321, 12.018], [9.794, 5.807, 18.776]]}, "structure_after_r2SCAN": {"cell_angstrom": [10.5, 10.5, 29.0], "elements": "O O O Si O O Si O O Si Si Si O O Si Si O Si O Si O Si Si Si O O Si O Si O O O Si Si O O Si O O Si O O Si O O O O O O O O O O Si O Si Si O O Si O O O O O O O O Si O O O O O O O Hf Hf Hf Hf Hf Hf O Hf O Hf O O O O Hf O Hf O O O Hf O O Hf O O O O O O Hf Hf O O O O Hf Hf O O O O O O O O O O Hf O O O O O Hf Hf Hf Hf O Hf O Hf O O O O O Hf O Pr Pr O O O Pr O Zr Pr O O O O O O Zr Zr O O O Zr", "tags": "1001000010000011101111011111001000101000010000101111001100011000011101012112222121111112122211222211221111112121212121112122212122112222121212211111111111111111111111", "positions_angstrom": [[5.047, 3.492, 13.72], [1.394, 6.51, 7.331], [8.62, 4.161, 5.074], [0.642, 7.013, 10.995], [8.257, 10.079, 8.614], [5.277, 7.773, 5.546], [3.845, 8.242, 6.114], [9.301, 0.424, 6.512], [5.199, 8.461, 9.899], [4.896, 7.31, 8.824], [1.675, 0.043, 8.7], [8.517, 4.153, 8.202], [9.757, 8.275, 7.245], [2.667, 0.768, 7.662], [8.378, 0.086, 10.144], [7.643, 2.981, 10.467], [7.1, 3.284, 11.944], [6.628, 7.547, 6.4], [4.426, 6.023, 9.646], [3.494, 0.924, 10.869], [4.073, 2.0, 9.83], [5.723, 9.29, 11.152], [4.367, 3.67, 6.117], [4.832, 7.603, 13.318], [9.624, 9.824, 10.802], [10.296, 5.803, 11.636], [10.434, 4.846, 12.916], [0.646, 0.309, 12.734], [2.022, 5.938, 5.949], [6.277, 7.185, 7.966], [7.052, 10.108, 10.886], [3.202, 4.806, 5.982], [3.911, 0.792, 6.652], [8.727, 9.536, 7.163], [6.5, 2.539, 9.426], [3.847, 7.892, 7.718], [10.168, 9.584, 12.295], [3.892, 2.138, 5.694], [4.679, 3.568, 7.706], [0.535, 7.675, 8.052], [0.061, 2.708, 6.243], [10.479, 3.292, 12.553], [7.195, 4.681, 5.744], [7.486, 8.92, 6.332], [1.434, 8.998, 8.296], [0.747, 5.16, 5.232], [6.898, 5.412, 13.535], [3.81, 9.864, 5.871], [0.009, 7.214, 9.515], [8.56, 1.639, 10.638], [5.219, 7.232, 14.828], [7.37, 3.023, 14.569], [7.202, 4.192, 7.282], [10.064, 4.243, 5.894], [5.962, 8.407, 12.478], [3.518, 5.853, 11.013], [5.148, 2.332, 8.634], [7.341, 6.294, 5.683], [0.371, 0.977, 8.498], [6.586, 3.846, 13.376], [2.28, 0.096, 10.178], [2.702, 7.331, 5.359], [9.688, 4.899, 7.345], [8.979, 2.593, 8.318], [5.714, 4.137, 5.266], [3.139, 4.351, 11.258], [4.279, 6.43, 12.348], [8.244, 4.367, 9.795], [9.943, 1.676, 7.367], [2.213, 6.795, 10.786], [5.21, 1.019, 7.648], [3.581, 8.663, 13.621], [9.217, 0.846, 23.709], [9.157, 1.887, 19.555], [7.488, 4.448, 18.372], [0.468, 3.239, 21.693], [2.22, 4.656, 22.174], [0.468, 1.994, 23.281], [7.474, 7.238, 23.284], [9.78, 9.126, 15.526], [5.72, 4.657, 22.174], [7.422, 2.94, 19.599], [-0.347, 9.109, 17.617], [7.452, 8.363, 19.548], [2.939, 1.376, 12.311], [2.013, 2.006, 16.622], [7.497, 6.929, 18.07], [7.479, 8.488, 21.702], [9.449, 5.082, 14.207], [0.469, 5.767, 21.894], [9.22, 9.902, 22.187], [0.471, 8.488, 21.701], [0.552, 2.8, 19.527], [9.219, 9.784, 19.967], [9.224, 8.535, 23.664], [2.219, 8.537, 23.657], [7.469, 1.991, 23.279], [2.217, 3.289, 23.649], [5.729, 7.221, 19.83], [5.797, 5.688, 18.47], [9.218, 3.287, 23.654], [3.968, 0.518, 21.89], [2.184, 9.156, 19.902], [7.341, 9.749, 18.071], [5.653, 9.743, 20.033], [9.425, 5.464, 16.612], [4.07, 8.465, 19.532], [2.309, 5.468, 18.242], [3.971, 5.771, 21.886], [0.751, 6.63, 18.799], [5.717, 3.288, 23.645], [2.256, 4.461, 20.035], [2.217, 9.905, 22.183], [5.66, 0.45, 18.343], [2.224, 6.094, 23.702], [5.691, 4.394, 20.091], [7.471, 0.515, 21.895], [9.427, 4.353, 20.018], [2.282, 1.901, 19.796], [4.072, 1.753, 17.671], [2.219, 0.848, 23.705], [1.318, 5.212, 13.755], [0.467, 0.516, 21.896], [3.966, 3.244, 21.691], [5.719, 9.906, 22.182], [5.649, 1.833, 19.842], [5.721, 6.094, 23.702], [0.513, 2.692, 15.336], [7.475, 3.239, 21.693], [7.472, 5.768, 21.89], [9.077, 0.477, 18.031], [3.937, 2.963, 19.612], [3.968, 1.994, 23.275], [3.972, 7.241, 23.28], [9.22, 6.092, 23.706], [9.221, 4.654, 22.179], [1.035, 3.885, 17.75], [0.471, 7.239, 23.285], [3.76, 6.912, 18.248], [5.722, 8.536, 23.654], [6.076, 5.321, 16.433], [3.97, 8.493, 21.698], [5.717, 0.848, 23.703], [0.289, 8.472, 19.51], [9.136, 9.713, 13.538], [3.329, 7.997, 16.026], [9.31, 1.815, 13.936], [4.138, 4.36, 18.095], [9.16, 0.448, 15.961], [4.584, 10.378, 11.427], [5.274, 3.226, 16.092], [9.134, 7.268, 19.954], [7.694, 5.974, 15.293], [2.776, 3.44, 13.265], [2.912, 3.561, 15.742], [7.18, 1.76, 17.781], [8.385, 7.776, 15.319], [2.772, 0.822, 15.19], [1.225, 9.061, 14.995], [4.344, 9.439, 17.758], [2.333, 10.232, 13.637], [0.571, 4.743, 15.661], [1.912, 6.136, 16.347], [0.507, 1.357, 17.912], [0.537, 8.229, 12.094], [9.153, 5.76, 18.586]]}, "notes_on_the_results": {"known_limit": "Where our DFT code holds a lanthanide's 4f shell in the core, it uses pslibrary's PAW files with an added f projector. That projector was set by agreement with VASP, so a repeat in VASP isn't wholly independent. "}, "run_times": ["melt and quench of 2 cells with the learned potential PET-MAD, 64 runs (166 atoms): 2,256 to 5,454 s each on 4 vCPUs (AMD EPYC, Intel Xeon).", "r²SCAN relaxation in our DFT code, 128 runs (166 atoms): 138 to 1,035 s each on 16 vCPUs (AMD EPYC, Intel Xeon).", "HSE06 single point in our DFT code, 4 runs (166 atoms): 427 to 1,024 s each on 16 vCPUs (AMD EPYC, Intel Xeon)."]}